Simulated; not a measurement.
{"formula": "Ti6AlSb2", "space_group": "P-62m", "property": "orbital make-up of the electronic states", "method": {"name": "r²SCAN, with Löwdin's projections of the states", "program": "our DFT code", "known_error": "In our tests on 61 crystals, our DFT code and VASP agreed within 0.05 eV on a centre and 1 point on a share nine times in ten, but another choice of orbitals often changes a share by 10 to 60% of itself, and typically moves a centre by 0.1 eV, or by 0.3 for an early metal's d and 0.7 for a metal's p."}, "notes": ["Our DFT code projects the states on free atoms' orbitals, made orthogonal by Löwdin's method, and our own script averages over energy, so counts and shares are approximate.", "A shell's centre is the mean energy of the middle 80% of its filled states, over all its element's atoms, and its marks are the means around their 10% and 90% points. Its count includes its share of the bonds, so a formally empty shell has one too.", "Energies are from the Fermi level, and states are counted down to −17 eV. A shell may have gaps between its marks, so its centre is a mean and needn't be a level. Weight in a distant band can pull a mark far out, and the centre too.", "Densities of states are of both spins, and are converged to about 5%, except beside narrow peaks and in dips. Those at the Fermi level are averaged over about 0.1 eV, so beside a steep edge they take in its tail.", "The rest of the states lies in shells that aren't named, such as most elements' outer s, or in no orbital, as between the atoms. Most metals' empty p shells aren't projected on, so their neighbours' counts and shares take in part of that weight.", "These states are calculated without spin–orbit coupling, which would split Sb 5p."], "structure": {"cell": {"a": 7.088, "c": 3.792}, "sites": [["Ti", "3f", 0.3952, 0, 0], ["Ti", "3g", 0.7619, 0, 0.5], ["Al", "1a", 0, 0, 0], ["Sb", "2d", "1/3", "2/3", 0.5]], "relaxed_in": "r²SCAN", "starting_structure": "a calculated one from the Open Quantum Materials Database"}, "values": {"filled_shells": {"Ti 3d": {"electrons_per_atom": 3.0, "centre_eV": -1.29, "lower_mark_eV": -3.9, "upper_mark_eV": -0.3}, "Al 3p": {"electrons_per_atom": 2.6, "centre_eV": -2.08, "lower_mark_eV": -4.2, "upper_mark_eV": -1.0}, "Sb 5s": {"electrons_per_atom": 1.5, "centre_eV": -10.33, "lower_mark_eV": -11.1, "upper_mark_eV": -7.9}, "Sb 5p": {"electrons_per_atom": 3.9, "centre_eV": -3.63, "lower_mark_eV": -5.1, "upper_mark_eV": -1.8}}, "states_at_the_fermi_level_per_eV_per_atom": 0.35, "mean_states_per_eV_per_atom_in_ranges_from_the_fermi_level": {"−1.5 to 0 eV": 1.01, "−0.3 to 0 eV": 0.69, "0 to 0.3 eV": 0.29, "0 to 1.5 eV": 0.91}, "shares_at_the_fermi_level_percent": {"Ti 3d": 90, "Sb 5p": 4, "Al 3p": 2, "the rest": 4}, "states_at_the_fermi_level_per_eV_per_atom_of_its_element": {"Ti 3d": 0.47, "Al 3p": 0.059, "Sb 5s": 0.001, "Sb 5p": 0.057}}, "ground_state": {"method": "r²SCAN", "program": "our DFT code", "energy_above_hull_meV_per_atom": 45, "magnetic_order": "none"}, "notes_on_the_results": {"notes": ["Within 1.5 eV of the Fermi level the density of states, per eV and atom and averaged over about 0.1 eV, is highest (2.21) at +0.65 eV. It stays above half of that from +0.53 to +0.83 eV. Within 1.5 eV of the Fermi level it is lowest (0.17) at −1.35 eV."]}, "run_times": {"this_property": ["Our DFT code, r²SCAN single point with density of states (9 atoms, 324 k-points, 2,057-point k-mesh for the density of states): 19 s on 16 vCPUs (AMD EPYC)."]}}